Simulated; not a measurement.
{"material": "Hg₀.₁₂₅Zn₀.₈₇₅Se/GaAs₀.₆₈₇₅Sb₀.₃₁₂₅ on GaAs(110)", "family": "junctions between semiconductors of different families", "design": {"substrate": "GaAs", "face": "110", "first": "Hg0.125Zn0.875Se", "second": "GaAs0.6875Sb0.3125"}, "junction": "Hg₀.₁₂₅Zn₀.₈₇₅Se/GaAs₀.₆₈₇₅Sb₀.₃₁₂₅ on GaAs(110)", "substrate": "GaAs", "face": "110", "method": "VASP. Each layer is strained to the substrate's lattice and relaxed in r²SCAN+rVV10. Its band edges are HSE06's, plus the shift that spin–orbit coupling gives the valence edge in r²SCAN. A superlattice of the two, relaxed in r²SCAN, lines them up. An alloy's conduction edge is the centre of its lowest unfolded valley. Its valence edge comes from the centre of its cell's three top levels, split again by the standard three-band formula, with its parents' calculated splitting under this strain and the cell's own strength of spin–orbit coupling.", "check_against_measurements": {"summary": "Against 14 measured junctions between families, the barrier for holes missed by 0.38 eV on average and by up to 0.75. Ten have germanium or its tin alloy as one side, six of them from one laboratory, and all ten steps came out too large in size. Only two join a III–V to a II–VI, and both came out about 0.2 eV too small. The other two, with silicon and copper chloride, came out 0.6 eV too small, and silicon-rich layers were left out of these rules after that was seen. Ten were measured on (001), where the offset depends on the interface's make-up, and all were calculated on (110). Barriers for electrons missed by 0.34 on average, their changes were no better than predicting none, and the gaps weren't scored.", "properties": {"barrier for holes": {"bar": "missed, with values 0.38 eV off on average against a bar of 0.34, though its error in a change is 0.17 where predicting no change has 0.49", "least_change_taken_as_resolved": "0.65 eV"}}, "failed": {"barrier for electrons": "an error in a change of 0.34 eV, against a bar of 0.17 and 0.33 for predicting no change"}}, "limits": "The atoms are at rest and the interfaces abrupt. Each layer is taken as coherent and uniform, whether or not it could be grown so. This method's gaps are mostly too small, by up to about 0.3 eV in cubic III–V compounds, 0.5 in cubic II–VI ones and 0.9 in ZnO, so it can close a narrow gap that is really open. Real interfaces between families mix and dope each other, which is left out. Against the centre of the top levels in cells of 256 atoms, in r²SCAN without spin–orbit coupling, an alloy's valence edge was mostly within 0.04 eV, but up to 0.12 too low in alloys of very unlike anions, whose highest, partly localised level lay up to 0.18 above it. The small cell also mixes the valleys, so the conduction edge can lie 0.3 eV above the cell's lowest level, and is then uncertain by about 0.1.", "definition": "A barrier is the step in energy that a carrier meets in passing from the first layer into the second, as the mean of the superlattice's two interfaces. For electrons it is the second layer's conduction edge less the first's, and for holes the first layer's valence edge less the second's.", "barriers_eV": {"HSE06": {"electrons": 0.267, "holes": -1.162}, "HSE06 with spin–orbit coupling": {"electrons": 0.267, "holes": -1.178}}, "alignment_as_calculated": "of type II, with electrons in the first layer and holes in the second, whose edges lie 0.67 eV apart, though its smaller barrier is near enough to zero for the method's error to change the type", "first_layer": {"material": "Hg0.125Zn0.875Se", "cell": "one special quasirandom structure of 32 atoms", "unstrained_a_by_Vegards_law_A": 5.712, "mean_strain_in_plane_percent": -1.07, "strain_along_growth_axis_percent": 0.85, "mean_tensile_stress_in_plane_GPa": -1.2, "mean_bond_lengths_A": {"Hg–Se": 2.618, "Zn–Se": 2.443}, "band_gap_eV": {"HSE06": 1.955, "HSE06 with spin–orbit coupling": 1.851}, "HSE06_valleys_above_conduction_edge_eV": {"Γ": [0.0], "L": [1.39, 1.36, 1.24, 1.2], "X": [1.74, 1.77, 1.61], "Δ": [1.84, 1.87, 1.7]}, "splitting_of_top_two_valence_bands_from_its_parents_under_this_strain_eV": 0.068, "small_cells_own_highest_level_above_the_valence_edge_eV": 0.007, "structure_before_relaxing": {"cell_A": [[7.992, 0.0, 0.0], [0.0, 11.302, 0.0], [0.0, 0.0, 8.13]], "symbols": ["Hg", "Se", "Zn", "Se", "Zn", "Se", "Hg", "Se", "Zn", "Se", "Zn", "Se", "Zn", "Se", "Zn", "Se", "Zn", "Se", "Zn", "Se", "Zn", "Se", "Zn", "Se", "Zn", "Se", "Zn", "Se", "Zn", "Se", "Zn", "Se"], "positions_A": [[0.0, 0.0, 1.016], [0.0, 1.413, 3.049], [1.998, 2.826, 3.049], [1.998, 4.238, 1.016], [0.0, 0.0, 5.081], [0.0, 1.413, 7.114], [1.998, 2.826, 7.114], [1.998, 4.238, 5.081], [0.0, 5.651, 1.016], [0.0, 7.064, 3.049], [1.998, 8.476, 3.049], [1.998, 9.889, 1.016], [0.0, 5.651, 5.081], [0.0, 7.064, 7.114], [1.998, 8.476, 7.114], [1.998, 9.889, 5.081], [3.996, 0.0, 1.016], [3.996, 1.413, 3.049], [5.994, 2.826, 3.049], [5.994, 4.238, 1.016], [3.996, 0.0, 5.081], [3.996, 1.413, 7.114], [5.994, 2.826, 7.114], [5.994, 4.238, 5.081], [3.996, 5.651, 1.016], [3.996, 7.064, 3.049], [5.994, 8.476, 3.049], [5.994, 9.889, 1.016], [3.996, 5.651, 5.081], [3.996, 7.064, 7.114], [5.994, 8.476, 7.114], [5.994, 9.889, 5.081]]}, "structure_after_relaxing": {"cell_A": [[7.992, 0.0, 0.0], [0.0, 11.302, 0.0], [0.0, 0.0, 8.147]], "symbols": ["Hg", "Se", "Zn", "Se", "Zn", "Se", "Hg", "Se", "Zn", "Se", "Zn", "Se", "Zn", "Se", "Zn", "Se", "Zn", "Se", "Zn", "Se", "Zn", "Se", "Zn", "Se", "Zn", "Se", "Zn", "Se", "Zn", "Se", "Zn", "Se"], "positions_A": [[-0.004, -0.0, 1.056], [-0.003, 1.512, 3.191], [2.026, 2.848, 3.075], [1.994, 4.339, 1.149], [-0.022, -0.049, 5.067], [-0.115, 1.404, 6.999], [2.039, 2.884, 7.122], [2.002, 4.369, 4.966], [-0.03, 5.697, 1.037], [-0.012, 7.089, 3.054], [2.016, 8.462, 3.077], [2.118, 9.769, 1.017], [-0.029, 5.702, 5.071], [-0.0, 7.05, 7.126], [2.013, 8.455, 7.103], [1.999, 9.872, 5.09], [4.019, -0.016, 1.044], [4.0, 1.399, 3.056], [5.966, 2.872, 3.072], [5.993, 4.229, 1.017], [4.011, -0.022, 5.069], [4.118, 1.291, 7.131], [5.966, 2.878, 7.108], [5.979, 4.265, 5.091], [4.021, 5.683, 1.036], [4.009, 7.055, 3.062], [5.977, 8.463, 3.073], [5.883, 9.74, 1.017], [4.019, 5.697, 5.072], [3.989, 7.016, 7.119], [5.973, 8.435, 7.102], [5.986, 9.838, 5.081]]}}, "second_layer": {"material": "GaAs0.6875Sb0.3125", "cell": "one special quasirandom structure of 32 atoms", "unstrained_a_by_Vegards_law_A": 5.794, "mean_strain_in_plane_percent": -2.47, "strain_along_growth_axis_percent": 1.6, "mean_tensile_stress_in_plane_GPa": -3.9, "mean_bond_lengths_A": {"Ga–As": 2.442, "Ga–Sb": 2.574}, "band_gap_eV": {"HSE06": 1.059, "HSE06 with spin–orbit coupling": 0.94}, "HSE06_valleys_above_conduction_edge_eV": {"Γ": [0.0], "L": [0.47, 0.46, 0.02, 0.0], "X": [0.62, 0.62, 0.17], "Δ": [0.53, 0.53, 0.19]}, "splitting_of_top_two_valence_bands_from_its_parents_under_this_strain_eV": 0.159, "small_cells_own_highest_level_above_the_valence_edge_eV": 0.031, "structure_before_relaxing": {"cell_A": [[7.992, 0.0, 0.0], [0.0, 11.302, 0.0], [0.0, 0.0, 8.318]], "symbols": ["Ga", "As", "Ga", "As", "Ga", "Sb", "Ga", "As", "Ga", "As", "Ga", "As", "Ga", "As", "Ga", "Sb", "Ga", "As", "Ga", "As", "Ga", "As", "Ga", "As", "Ga", "As", "Ga", "Sb", "Ga", "Sb", "Ga", "Sb"], "positions_A": [[0.0, 0.0, 1.04], [0.0, 1.413, 3.119], [1.998, 2.826, 3.119], [1.998, 4.238, 1.04], [0.0, 0.0, 5.199], [0.0, 1.413, 7.278], [1.998, 2.826, 7.278], [1.998, 4.238, 5.199], [0.0, 5.651, 1.04], [0.0, 7.064, 3.119], [1.998, 8.476, 3.119], [1.998, 9.889, 1.04], [0.0, 5.651, 5.199], [0.0, 7.064, 7.278], [1.998, 8.476, 7.278], [1.998, 9.889, 5.199], [3.996, 0.0, 1.04], [3.996, 1.413, 3.119], [5.994, 2.826, 3.119], [5.994, 4.238, 1.04], [3.996, 0.0, 5.199], [3.996, 1.413, 7.278], [5.994, 2.826, 7.278], [5.994, 4.238, 5.199], [3.996, 5.651, 1.04], [3.996, 7.064, 3.119], [5.994, 8.476, 3.119], [5.994, 9.889, 1.04], [3.996, 5.651, 5.199], [3.996, 7.064, 7.278], [5.994, 8.476, 7.278], [5.994, 9.889, 5.199]]}, "structure_after_relaxing": {"cell_A": [[7.992, 0.0, 0.0], [0.0, 11.302, 0.0], [0.0, 0.0, 8.325]], "symbols": ["Ga", "As", "Ga", "As", "Ga", "Sb", "Ga", "As", "Ga", "As", "Ga", "As", "Ga", "As", "Ga", "Sb", "Ga", "As", "Ga", "As", "Ga", "As", "Ga", "As", "Ga", "As", "Ga", "Sb", "Ga", "Sb", "Ga", "Sb"], "positions_A": [[0.089, 0.038, 1.157], [0.015, 1.494, 3.093], [1.996, 2.874, 3.118], [1.998, 4.219, 1.066], [0.001, 0.133, 5.073], [0.006, 1.449, 7.297], [2.069, 2.961, 7.283], [1.999, 4.216, 5.173], [0.001, 5.616, 1.045], [0.018, 6.962, 3.108], [2.006, 8.394, 3.043], [2.003, 9.876, 1.086], [0.016, 5.63, 5.198], [0.031, 6.962, 7.3], [1.908, 8.502, 7.387], [1.997, 9.87, 5.181], [3.915, 0.093, 1.044], [3.981, 1.47, 3.108], [5.996, 2.855, 3.105], [5.992, 4.221, 1.068], [3.988, 0.183, 5.209], [3.973, 1.48, 7.305], [5.907, 2.939, 7.3], [5.99, 4.221, 5.176], [3.994, 5.571, 1.136], [3.973, 6.965, 3.103], [5.982, 8.302, 3.119], [5.995, 9.864, 1.075], [3.979, 5.593, 5.1], [3.985, 6.983, 7.295], [6.106, 8.416, 7.281], [5.989, 9.873, 5.165]]}}, "superlattice_before_relaxing": {"cell_A": [[7.992, 0.0, 0.0], [0.0, 11.302, 0.0], [0.0, 0.0, 32.943]], "symbols": ["Hg", "Se", "Zn", "Se", "Zn", "Se", "Hg", "Se", "Zn", "Se", "Zn", "Se", "Zn", "Se", "Zn", "Se", "Zn", "Se", "Zn", "Se", "Zn", "Se", "Zn", "Se", "Zn", "Se", "Zn", "Se", "Zn", "Se", "Zn", "Se", "Hg", "Se", "Zn", "Se", "Zn", "Se", "Hg", "Se", "Zn", "Se", "Zn", "Se", "Zn", "Se", "Zn", "Se", "Zn", "Se", "Zn", "Se", "Zn", "Se", "Zn", "Se", "Zn", "Se", "Zn", "Se", "Zn", "Se", "Zn", "Se", "Ga", "As", "Ga", "As", "Ga", "Sb", "Ga", "As", "Ga", "As", "Ga", "As", "Ga", "As", "Ga", "Sb", "Ga", "As", "Ga", "As", "Ga", "As", "Ga", "As", "Ga", "As", "Ga", "Sb", "Ga", "Sb", "Ga", "Sb", "Ga", "As", "Ga", "As", "Ga", "Sb", "Ga", "As", "Ga", "As", "Ga", "As", "Ga", "As", "Ga", "Sb", "Ga", "As", "Ga", "As", "Ga", "As", "Ga", "As", "Ga", "As", "Ga", "Sb", "Ga", "Sb", "Ga", "Sb"], "positions_A": [[7.987, 11.302, 1.056], [7.989, 1.512, 3.191], [2.026, 2.848, 3.075], [1.994, 4.339, 1.149], [7.97, 11.253, 5.067], [7.876, 1.404, 6.999], [2.039, 2.884, 7.122], [2.002, 4.369, 4.966], [7.962, 5.697, 1.037], [7.98, 7.089, 3.054], [2.016, 8.462, 3.077], [2.118, 9.769, 1.017], [7.962, 5.702, 5.071], [7.992, 7.05, 7.126], [2.013, 8.455, 7.103], [1.999, 9.872, 5.09], [4.019, 11.286, 1.044], [4.0, 1.399, 3.056], [5.966, 2.872, 3.072], [5.993, 4.229, 1.017], [4.011, 11.28, 5.069], [4.118, 1.291, 7.131], [5.966, 2.878, 7.108], [5.979, 4.265, 5.091], [4.021, 5.683, 1.036], [4.009, 7.055, 3.062], [5.977, 8.463, 3.073], [5.883, 9.74, 1.017], [4.019, 5.697, 5.072], [3.989, 7.016, 7.119], [5.973, 8.435, 7.102], [5.986, 9.838, 5.081], [7.987, 11.302, 9.203], [7.989, 1.512, 11.338], [2.026, 2.848, 11.222], [1.994, 4.339, 9.296], [7.97, 11.253, 13.214], [7.876, 1.404, 15.146], [2.039, 2.884, 15.269], [2.002, 4.369, 13.113], [7.962, 5.697, 9.184], [7.98, 7.089, 11.201], [2.016, 8.462, 11.224], [2.118, 9.769, 9.164], [7.962, 5.702, 13.218], [7.992, 7.05, 15.273], [2.013, 8.455, 15.25], [1.999, 9.872, 13.237], [4.019, 11.286, 9.191], [4.0, 1.399, 11.203], [5.966, 2.872, 11.219], [5.993, 4.229, 9.164], [4.011, 11.28, 13.216], [4.118, 1.291, 15.278], [5.966, 2.878, 15.255], [5.979, 4.265, 13.237], [4.021, 5.683, 9.183], [4.009, 7.055, 11.209], [5.977, 8.463, 11.22], [5.883, 9.74, 9.164], [4.019, 5.697, 13.219], [3.989, 7.016, 15.266], [5.973, 8.435, 15.249], [5.986, 9.838, 13.228], [0.089, 0.038, 17.451], [0.015, 1.494, 19.387], [1.996, 2.874, 19.412], [1.998, 4.219, 17.36], [0.001, 0.133, 21.366], [0.006, 1.449, 23.591], [2.069, 2.961, 23.577], [1.999, 4.216, 21.467], [0.001, 5.616, 17.339], [0.018, 6.962, 19.401], [2.006, 8.394, 19.337], [2.003, 9.876, 17.38], [0.016, 5.63, 21.492], [0.031, 6.962, 23.594], [1.908, 8.502, 23.681], [1.997, 9.87, 21.475], [3.915, 0.093, 17.338], [3.981, 1.47, 19.402], [5.996, 2.855, 19.399], [5.992, 4.221, 17.362], [3.988, 0.183, 21.503], [3.973, 1.48, 23.598], [5.907, 2.939, 23.594], [5.99, 4.221, 21.47], [3.994, 5.571, 17.43], [3.973, 6.965, 19.397], [5.982, 8.302, 19.413], [5.995, 9.864, 17.368], [3.979, 5.593, 21.394], [3.985, 6.983, 23.589], [6.106, 8.416, 23.575], [5.989, 9.873, 21.458], [0.089, 0.038, 25.776], [0.015, 1.494, 27.712], [1.996, 2.874, 27.737], [1.998, 4.219, 25.684], [0.001, 0.133, 29.691], [0.006, 1.449, 31.916], [2.069, 2.961, 31.902], [1.999, 4.216, 29.792], [0.001, 5.616, 25.664], [0.018, 6.962, 27.726], [2.006, 8.394, 27.661], [2.003, 9.876, 25.705], [0.016, 5.63, 29.817], [0.031, 6.962, 31.919], [1.908, 8.502, 32.006], [1.997, 9.87, 29.799], [3.915, 0.093, 25.663], [3.981, 1.47, 27.726], [5.996, 2.855, 27.723], [5.992, 4.221, 25.686], [3.988, 0.183, 29.827], [3.973, 1.48, 31.923], [5.907, 2.939, 31.919], [5.99, 4.221, 29.794], [3.994, 5.571, 25.754], [3.973, 6.965, 27.721], [5.982, 8.302, 27.738], [5.995, 9.864, 25.693], [3.979, 5.593, 29.718], [3.985, 6.983, 31.913], [6.106, 8.416, 31.9], [5.989, 9.873, 29.783]]}, "superlattice_after_relaxing": {"cell_A": [[7.992, 0.0, 0.0], [0.0, 11.302, 0.0], [0.0, 0.0, 32.943]], "symbols": ["Hg", "Se", "Zn", "Se", "Zn", "Se", "Hg", "Se", "Zn", "Se", "Zn", "Se", "Zn", "Se", "Zn", "Se", "Zn", "Se", "Zn", "Se", "Zn", "Se", "Zn", "Se", "Zn", "Se", "Zn", "Se", "Zn", "Se", "Zn", "Se", "Hg", "Se", "Zn", "Se", "Zn", "Se", "Hg", "Se", "Zn", "Se", "Zn", "Se", "Zn", "Se", "Zn", "Se", "Zn", "Se", "Zn", "Se", "Zn", "Se", "Zn", "Se", "Zn", "Se", "Zn", "Se", "Zn", "Se", "Zn", "Se", "Ga", "As", "Ga", "As", "Ga", "Sb", "Ga", "As", "Ga", "As", "Ga", "As", "Ga", "As", "Ga", "Sb", "Ga", "As", "Ga", "As", "Ga", "As", "Ga", "As", "Ga", "As", "Ga", "Sb", "Ga", "Sb", "Ga", "Sb", "Ga", "As", "Ga", "As", "Ga", "Sb", "Ga", "As", "Ga", "As", "Ga", "As", "Ga", "As", "Ga", "Sb", "Ga", "As", "Ga", "As", "Ga", "As", "Ga", "As", "Ga", "As", "Ga", "Sb", "Ga", "Sb", "Ga", "Sb"], "positions_A": [[7.997, 11.39, 0.934], [7.992, 1.373, 3.253], [2.014, 2.705, 3.054], [1.986, 4.157, 1.055], [7.971, 11.134, 5.126], [7.881, 1.293, 7.055], [2.033, 2.798, 7.086], [2.005, 4.27, 4.92], [7.989, 5.627, 0.97], [7.989, 6.976, 3.037], [2.014, 8.358, 3.11], [2.098, 9.747, 1.086], [7.961, 5.596, 5.067], [7.994, 6.936, 7.132], [2.014, 8.342, 7.128], [2.002, 9.763, 5.122], [3.992, 11.322, 0.914], [3.997, 1.282, 3.057], [5.977, 2.715, 3.109], [6.007, 4.151, 1.082], [4.013, 11.168, 5.073], [4.111, 1.192, 7.132], [5.969, 2.765, 7.125], [5.981, 4.155, 5.104], [3.998, 5.541, 1.142], [4.004, 6.957, 3.124], [5.984, 8.351, 3.083], [5.895, 9.765, 1.099], [4.023, 5.589, 5.124], [3.99, 6.903, 7.167], [5.975, 8.322, 7.113], [5.987, 9.721, 5.097], [7.996, 11.216, 9.282], [7.989, 1.421, 11.413], [2.03, 2.745, 11.237], [1.993, 4.219, 9.296], [7.98, 11.16, 13.289], [7.919, 1.28, 15.273], [1.997, 2.951, 15.473], [2.001, 4.227, 13.15], [7.966, 5.585, 9.191], [7.98, 6.972, 11.222], [2.018, 8.341, 11.236], [2.116, 9.662, 9.186], [7.974, 5.567, 13.237], [8.016, 6.975, 15.283], [1.99, 8.502, 15.338], [2.0, 9.776, 13.232], [4.016, 11.182, 9.194], [4.002, 1.296, 11.214], [5.963, 2.772, 11.243], [5.996, 4.12, 9.185], [4.004, 11.184, 13.242], [4.066, 1.27, 15.279], [5.989, 2.791, 15.356], [5.986, 4.142, 13.284], [4.019, 5.565, 9.228], [4.013, 6.937, 11.253], [5.979, 8.351, 11.186], [5.891, 9.647, 9.154], [4.009, 5.557, 13.258], [3.961, 6.988, 15.261], [5.99, 8.375, 15.183], [5.99, 9.758, 13.17], [0.056, 0.057, 17.395], [0.009, 1.597, 19.286], [1.999, 2.973, 19.46], [2.002, 4.418, 17.507], [0.008, 0.244, 21.28], [0.011, 1.553, 23.517], [2.07, 3.069, 23.602], [1.999, 4.315, 21.499], [-0.053, 5.686, 17.43], [0.002, 7.088, 19.434], [2.0, 8.503, 19.289], [1.995, 9.925, 17.304], [0.015, 5.731, 21.499], [0.029, 7.07, 23.591], [1.908, 8.605, 23.659], [1.995, 9.966, 21.443], [3.938, 0.054, 17.446], [3.985, 1.569, 19.4], [5.99, 2.974, 19.383], [5.989, 4.253, 17.298], [3.98, 0.289, 21.503], [3.971, 1.587, 23.593], [5.909, 3.038, 23.573], [5.99, 4.323, 21.456], [4.046, 5.69, 17.369], [3.987, 7.087, 19.343], [5.983, 8.438, 19.422], [5.994, 9.842, 17.279], [3.979, 5.691, 21.338], [3.985, 7.086, 23.537], [6.105, 8.524, 23.582], [5.992, 9.997, 21.469], [0.088, 0.139, 25.692], [0.018, 1.583, 27.634], [1.994, 2.976, 27.731], [1.997, 4.335, 25.691], [-0.001, 0.197, 29.588], [0.001, 1.616, 31.728], [2.124, 3.012, 31.804], [2.009, 4.355, 29.764], [-0.002, 5.728, 25.66], [0.02, 7.078, 27.714], [2.005, 8.513, 27.649], [2.002, 9.98, 25.679], [0.005, 5.76, 29.806], [-0.004, 7.022, 31.932], [1.934, 8.453, 31.946], [2.011, 9.96, 29.814], [3.916, 0.191, 25.642], [3.979, 1.569, 27.699], [5.997, 2.946, 27.686], [5.995, 4.326, 25.66], [3.993, 0.291, 29.794], [3.999, 1.515, 31.911], [5.872, 3.021, 31.799], [5.981, 4.351, 29.728], [3.999, 5.682, 25.714], [3.974, 7.091, 27.674], [5.985, 8.416, 27.78], [5.994, 9.964, 25.713], [3.988, 5.735, 29.67], [4.004, 6.953, 31.95], [6.061, 8.471, 31.98], [5.98, 9.962, 29.858]]}, "run_times": ["r²SCAN+rVV10 relaxation of a strained layer in VASP, 2 runs (32 atoms): 1,606 to 2,702 s each on 16 vCPUs (AMD EPYC).", "r²SCAN and HSE06 levels of a strained layer in VASP, 2 runs (32 atoms): 2,232 to 2,984 s each on 16 vCPUs (AMD EPYC).", "r²SCAN levels of a strained layer, without and with spin–orbit coupling, in VASP, 2 runs (32 atoms): 738 to 773 s each on 16 vCPUs (AMD EPYC, Intel Xeon).", "r²SCAN relaxation of the superlattice in VASP (128 atoms): 2,585 s on 60 vCPUs (Intel Xeon)."]}